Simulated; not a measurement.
{"formula": "MgAu2F12", "space_group": "C2/c", "property": "electric field gradients and quadrupole couplings", "method": {"name": "r²SCAN", "program": "dft", "known_error": "These runs use's own PAW data, which differ from the ground state's."}, "notes": ["The gradients are for atoms at rest. Vzz is the tensor's principal value of largest size. A coupling is the size of eQVzz/h, for the isotope's tabulated quadrupole moment Q (Stone, IAEA, INDC(NDS)-0833, 2021). A site's number counts its element's sites in the structure's order.", "Spin–orbit coupling is left out, which can move the gradients at and beside Au. In our tests it moved some heavy elements' by next to nothing, and Bi's in Bi₂Se₃ by over half.", "The remaining notes are on the crystal's structure and ground state.", "In our tests on compounds of Rh, Ir, Pd, Pt or Au with oxygen or a halogen, the gap in r²SCAN was typically 30 to 50% narrower than HSE06's, which may itself be too wide."], "structure": {"cell": {"a": 10.528, "b": 8.468, "c": 9.823, "beta": 117.09}, "sites": [["Mg", "4e", 0, 0.1655, 0.25], ["Au", "8f", 0.2486, 0.0011, 0.6231], ["F", "8f", 0.1252, 0.1582, 0.4771], ["F", "8f", 0.1258, -0.0019, 0.7238], ["F", "8f", 0.1327, 0.3501, 0.7369], ["F", "8f", 0.1314, 0.333, 0.2414], ["F", "8f", 0.1326, 0.158, 0.9922], ["F", "8f", 0.1339, 0.4956, 0.4745]], "relaxed_in": "r²SCAN", "starting_structure": "a guess, made by putting other elements into another crystal's structure, and relaxing or resizing it with learned potentials"}, "values": {"sites": {"Mg": {"Vzz_1e21_V_per_m2": -0.5, "asymmetry": 0.1, "isotope": "25Mg", "quadrupole_coupling_size_MHz": 2.43, "highest_NQR_line_MHz": 0.727}, "Au": {"Vzz_1e21_V_per_m2": -3.03, "asymmetry": 0.29, "Vzz_axis": "at 51° to its shortest bond (to F)", "isotope": "197Au", "quadrupole_coupling_size_MHz": 40.0, "highest_NQR_line_MHz": 20.3}, "F1": {"Vzz_1e21_V_per_m2": 23.8, "asymmetry": 0.13}, "F2": {"Vzz_1e21_V_per_m2": 24.0, "asymmetry": 0.14}, "F3": {"Vzz_1e21_V_per_m2": 36.1, "asymmetry": 0.01}, "F4": {"Vzz_1e21_V_per_m2": 24.3, "asymmetry": 0.12}, "F5": {"Vzz_1e21_V_per_m2": 35.1, "asymmetry": 0.01}, "F6": {"Vzz_1e21_V_per_m2": 35.5, "asymmetry": 0.02}}}, "ground_state": {"method": "r²SCAN", "program": "dft", "energy_above_hull_meV_per_atom": 0, "magnetic_order": "none"}, "notes_on_the_results": {"notes": ["By Löwdin's projections in the DFT code, Au's d orbitals hold 8.22 electrons, and dxy + dx²−y² − (dxz + dyz)/2 − dz² is −0.04, with z along the axis of Vzz. These counts move charge from anions to cations, so they compare only between sites with like neighbours, and to about 0.03 electron. A positive imbalance makes Vzz more positive, but uneven p orbitals, which aren't counted, often outweigh it.", "The gradient at Au is less sure than the known error says. Those of linear gold(I) were 11 to 38% too small, and those of square-planar gold(III) up to 1.9 mm/s off, most of all where the measured one is near zero."]}, "run_times": {"this_property": ["r²SCAN single point with electric field gradients (30 atoms, 128 k-points): 62 s on 4 vCPUs (Intel Xeon).", "r²SCAN single point (30 atoms, 128 k-points): 24 s on 16 vCPUs (AMD EPYC).", "Together these used 11 vCPU-minutes."]}}